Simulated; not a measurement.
{"formula": "LiNi2TeO6", "space_group": "R3", "property": "electric field gradients and quadrupole couplings", "method": {"name": "r²SCAN+U (U = 2.4 eV on Ni)", "program": "our DFT code", "known_error": "In our tests on 74 crystals, none a known magnet or with a U, 83 quadrupole couplings lay typically 10% from the measured ones, but small ones can be far off, and in four salts with nearly degenerate d orbitals Fe's Mössbauer splittings were mostly 1.6 to 3 times too large."}, "notes": ["The gradients are for atoms at rest. Vzz is the tensor's principal value of largest size. A coupling is the size of eQVzz/h, for the isotope's tabulated quadrupole moment Q (Stone, IAEA, INDC(NDS)-0833, 2021). A site's number counts its element's sites in the structure's order.", "Spin–orbit coupling is left out, which can move the gradients at and beside Te. In our tests it moved some heavy elements' by next to nothing, and Bi's in Bi₂Se₃ by over half.", "The remaining notes are on the crystal's structure and ground state.", "In our tests on oxides of divalent Mn or Ni, the gap in r²SCAN with a U was mostly too narrow, by up to 1.8 eV.", "r²SCAN+U can choose the wrong magnetic order, or give one to a crystal that really has none."], "caution": "Some of these results are doubtful; see the notes after them.", "structure": {"cell": {"a": 5.03, "c": 14.016}, "sites": [["Li", "3a", 0, 0, 0], ["Ni", "3a", 0, 0, 0.2078], ["Ni", "3a", 0, 0, 0.7207], ["Te", "3a", 0, 0, 0.5234], ["O", "9b", 0.0108, 0.3606, 0.7885], ["O", "9b", 0.0453, 0.6888, 0.278]], "relaxed_in": "r²SCAN+U (U = 2.4 eV on Ni)", "starting_structure": "a calculated one from the Alexandria database"}, "values": {"sites": {"Li": {"Vzz_1e21_V_per_m2": 0.069, "asymmetry": 0.34, "Vzz_axis": "at 78° to its shortest bond (to O)", "isotope": "7Li", "quadrupole_coupling_size_MHz": 0.066, "highest_NQR_line_MHz": 0.034}, "Ni1": {"Vzz_1e21_V_per_m2": -6.52, "asymmetry": 0.17, "isotope": "61Ni", "quadrupole_coupling_size_MHz": 25.5, "highest_NQR_line_MHz": 12.8}, "Ni2": {"Vzz_1e21_V_per_m2": -2.51, "asymmetry": 0.22, "isotope": "61Ni", "quadrupole_coupling_size_MHz": 9.83, "highest_NQR_line_MHz": 4.96}, "Te": {"Vzz_1e21_V_per_m2": 4.95, "asymmetry": 0.2}, "O1": {"Vzz_1e21_V_per_m2": -12.2, "asymmetry": 0.55, "isotope": "17O", "quadrupole_coupling_size_MHz": 7.53, "highest_NQR_line_MHz": 2.15}, "O2": {"Vzz_1e21_V_per_m2": -10.8, "asymmetry": 0.32, "isotope": "17O", "quadrupole_coupling_size_MHz": 6.68, "highest_NQR_line_MHz": 1.96}}}, "ground_state": {"method": "r²SCAN+U", "program": "our DFT code", "energy_above_hull_meV_per_atom": 29, "magnetic_order": "antiferromagnetic"}, "notes_on_the_results": {"notes": ["The gradient at Ni1 and Ni2 is less sure than the known error says. In our repeats of gradients over 0.3 × 10²¹ V/m² that passed our other checks, our DFT code's and VASP's sizes differed by over a quarter at 17 of 48 sites of Ni and 12 of 44 of Ir, against 4% of all others.", "The gradients are those of the magnetic state, whose order, uneven filling of the orbitals or slight distortion can give a site a gradient or an asymmetry that the structure's symmetry forbids. Where it makes a site's atoms differ, the largest is given. Vzz runs from −12.2 to +11.2 at O1 and from −10.8 to −8.6 at O2. An NQR line leaves out the hyperfine field of that order, which would split it.", "The remaining notes are on the crystal's structure and ground state.", "In its magnetic order, a distortion strains the crystal by up to 2.8% and shifts atoms by up to 0.07 Å, which is averaged out in the structure that is given. Before that averaging, Ni1 has 6 O at 1.89 to 2.11 Å; Ni2 has 6 O at 2.01 to 2.18 Å.", "The electrons with a U may settle in several states, and this is the lowest that a search found in this cell."]}, "run_times": {"this_property": ["Our DFT code, r²SCAN+U single point with electric field gradients (20 atoms, 192 k-points, spin-polarised): 59 s on 16 vCPUs (Intel Xeon)."]}}